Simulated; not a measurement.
{"series": "Exchange of hydroxide, oxide or water for C₃H₆O₃, to give M(VI) with 1 × L-lactate, at a net charge of −2", "what_changes": "the element M", "about": "These values are gathered from the members' own records, and the series may have further members that aren't given here. A pair of members is compared in the methods that have both. The methods disagree on it if two put it in opposite orders, each by more than any stated margin, and it's otherwise too close to tell if one is within that margin. Signs are counted likewise. A percentage is null where the mean size is within the margin. Agreement between methods doesn't show that they're right.", "quantities": [{"quantity": "log₁₀ K of exchange, with 12 outer waters", "methods_and_checks": ["Single points in def2-TZVPD and SMD water, with any CCSD(T) in a local approximation (DLPNO) and near its basis limit, on B3LYP-D4's structures and vibrations of the lowest forms that a learned potential proposed, at 25 °C. Any CCSD(T) has ωB97M-V's outer waters. All methods share their arrangements, which scatter by about 6 kJ/mol a solute, so small differences between members may be chance. We found too few measured constants of this sort to check it. As a rough guide, this is the check of our binding constants. Against 553 binding constants that were measured, or follow from measured constants, ωB97M-V's values with 12 outer waters were 2.5 powers of ten off on average (50% of their mean size), with a mean error of +1.8.", "The local approximation can err more for a metal's oxo ions than for other species. On seven such reactions it was within 0.04 eV of canonical CCSD(T) for four, and off by 1.0, 2.2 and 2.3 powers of ten for the rest, the last being for HMnO₄'s pKa with no outer waters, which it puts at −2.0 against the canonical −4.3 (about 50% off)."], "members": [{"member": "Mo", "note": "[MoO₄]²⁻ + C₃H₆O₃ ⇌ [MoO₃(C₃H₄O₃)]²⁻ + H₂O.", "ωB97M-V": 4.4, "PBE0-D3(BJ)": 2.7, "r²SCAN-D4": 2.9}, {"member": "W", "note": "[WO₄]²⁻ + C₃H₆O₃ ⇌ [WO₃(C₃H₄O₃)]²⁻ + H₂O.", "ωB97M-V": 5.2, "PBE0-D3(BJ)": 3.7, "r²SCAN-D4": 3.7, "CCSD(T)": 5.6}]}, {"quantity": "log₁₀ K of exchange, with no outer waters", "methods_and_checks": ["Single points in def2-TZVPD and SMD water, with any CCSD(T) in a local approximation (DLPNO) and near its basis limit, on B3LYP-D4's structures and vibrations of the lowest forms that a learned potential proposed, at 25 °C. Each species' form was chosen by ωB97M-V, allowing for outer waters, and so needn't be its lowest without them, or in another method. We found too few measured constants of this sort to check it. As a rough guide, this is the check of our binding constants. Against 553 binding constants that were measured, or follow from measured constants, ωB97M-V's values with no outer waters were 9.3 powers of ten off on average (185% of their mean size), with a mean error of +9.3.", "The local approximation can err more for a metal's oxo ions than for other species. On seven such reactions it was within 0.04 eV of canonical CCSD(T) for four, and off by 1.0, 2.2 and 2.3 powers of ten for the rest, the last being for HMnO₄'s pKa with no outer waters, which it puts at −2.0 against the canonical −4.3 (about 50% off)."], "members": [{"member": "Mo", "note": "[MoO₄]²⁻ + C₃H₆O₃ ⇌ [MoO₃(C₃H₄O₃)]²⁻ + H₂O.", "ωB97M-V": 6.1, "PBE0-D3(BJ)": 5.5, "r²SCAN-D4": 6.4, "LC-ωPBE-D3(BJ)": 6.3}, {"member": "W", "note": "[WO₄]²⁻ + C₃H₆O₃ ⇌ [WO₃(C₃H₄O₃)]²⁻ + H₂O.", "ωB97M-V": 7.3, "PBE0-D3(BJ)": 6.8, "r²SCAN-D4": 7.6, "LC-ωPBE-D3(BJ)": 7.6, "CCSD(T)": 7.6}]}, {"quantity": "the product's shortest bond from the centre to that ligand, in Å", "methods_and_checks": ["B3LYP-D4 in C-PCM water, with no outer waters. Each species' form was chosen by ωB97M-V, allowing for outer waters, and so needn't be its lowest without them, or in another method."], "members": [{"member": "Mo", "note": "In [MoO₃(C₃H₄O₃)]²⁻.", "B3LYP-D4": 1.964}, {"member": "W", "note": "In [WO₃(C₃H₄O₃)]²⁻.", "B3LYP-D4": 1.977}]}]}